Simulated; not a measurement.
{"formula": "ScVP", "space_group": "P4/nmm", "property": "magnetic ground state among collinear orders", "method": {"name": "r²SCAN", "program": "dft", "known_error": "On metals of V to Ni other than oxides and halides in our tests, it told rightly whether a magnet has a net moment or is an antiferromagnet in 82 of 96, made strong magnets' net moments 14% too large on average, and gave moments to 13 of 22 that have no magnetic order. Its competing phases and elements may have used any of our builds. Put on one zero, their energies agreed within 0.13 meV per atom in nine of ten, but about one magnetic run in fifty ended in another state."}, "caution": "Some of these results are doubtful; see the notes after them.", "structure": {"origin_choice": 2, "cell": {"a": 3.618, "c": 6.997}, "sites": [["Sc", "2c", 0.25, 0.25, 0.3585], ["V", "2a", 0.75, 0.25, 0], ["P", "2c", 0.25, 0.25, 0.7558]], "relaxed_in": "r²SCAN", "starting_structure": "a calculated one from the Alexandria database"}, "values": {"magnetic_order": "none", "kind_of_order_is_decided_in_this_method": true, "net_moment_μB_per_formula_unit": 0.0}, "ground_state": {"method": "r²SCAN", "program": "dft", "energy_above_hull_meV_per_atom": 0}, "notes_on_the_results": {"notes": ["Learned potentials relaxed some other structures of this formula and put them higher, and DFT didn't calculate them, so one may still be lower.", "No lower state came from starting with parallel or opposed spins."]}}